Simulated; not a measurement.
{"formula": "Ag3BiO3", "space_group": "I4_1", "property": "band gap", "method": {"name": "HSE06, without phonons or spin–orbit coupling, but for the values that name the coupling", "program": "dft", "known_error": "In our tests on 80 compounds of Cu or Ag, HSE06 missed the measured gap by 0.35 eV on average, and was usually too narrow."}, "notes": ["HSE06's band edges were sought on its k-mesh, at points where the ground state's bands lie at or near their edges, and where its own levels pointed to a narrower gap. So a place that symmetry doesn't fix is usually taken from those bands, and is only rough.", "The change that spin–orbit coupling makes to the gap is from HSE06 made self-consistent with it.", "Coordinates of k are in the reciprocal axes of the conventional cell."], "values": {"band_gap_eV": 2.62, "gap_type": "indirect", "valence_top_at": "zone-boundary point k = (0.5, 0, 0.5)", "conduction_bottom_at": "near k = (0, 0, 0.67)", "least_direct_gap_eV": 2.66, "least_direct_gap_at": "near k = (0, 0, 0.62)", "band_gap_with_spin_orbit_eV": 2.54, "least_direct_gap_with_spin_orbit_eV": 2.59}, "structure": {"cell": {"a": 14.276, "c": 8.783}, "sites": [["Ag", "8b", 0.0001, 0.2295, 0], ["Ag", "8b", 0.0263, 0.5886, 0.1168], ["Ag", "8b", 0.054, 0.4095, 0.7849], ["Ag", "8b", 0.0595, 0.9169, 0.2253], ["Ag", "8b", 0.1449, 0.1965, 0.7666], ["Ag", "8b", 0.1492, 0.7158, 0.2464], ["Bi", "8b", 0.0986, 0.7783, 0.6299], ["Bi", "8b", 0.0994, 0.2716, 0.3777], ["O", "8b", 0.0376, 0.9075, 0.6637], ["O", "8b", 0.0354, 0.3994, 0.3377], ["O", "8b", 0.0443, 0.2822, 0.6525], ["O", "8b", 0.0429, 0.7945, 0.3617], ["O", "8b", 0.1254, 0.245, 0.1317], ["O", "8b", 0.1277, 0.7558, 0.8762]], "relaxed_in": "r²SCAN", "starting_structure": "a measured one from the Crystallography Open Database"}, "ground_state": {"method": "r²SCAN", "program": "dft", "energy_above_hull_meV_per_atom": 3, "band_gap_eV": 1.87, "band_gap_with_spin_orbit_eV": 1.79, "magnetic_order": "none"}, "notes_on_the_results": {"notes": ["At their nearest, the two edges' k-points lie 0.25 Å⁻¹ apart."]}, "run_times": {"this_property": ["HSE06 single point with band energies (56 atoms, 2×2×2 k-mesh, bands at 2 k-points): 64 s on 32 vCPUs (AMD EPYC).", "HSE06+SOC single point with band energies (56 atoms, 2×2×2 k-mesh, bands at 2 k-points): 12 min on 32 vCPUs (AMD EPYC).", "Together these used 6.9 vCPU-hours."]}}